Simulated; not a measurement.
{"formula": "Cs3PaU2O9", "space_group": "P-3m1", "property": "electric field gradients and quadrupole couplings", "method": {"name": "r²SCAN", "program": "dft", "known_error": "In our tests on 74 crystals, none a known magnet or with a U, 83 quadrupole couplings lay typically 10% from the measured ones, but small ones can be far off, and in four salts with nearly degenerate d orbitals Fe's Mössbauer splittings were mostly 1.6 to 3 times too large."}, "notes": ["The gradients are for atoms at rest. Vzz is the tensor's principal value of largest size. A coupling is the size of eQVzz/h, for the isotope's tabulated quadrupole moment Q (Stone, IAEA, INDC(NDS)-0833, 2021). A site's number counts its element's sites in the structure's order.", "Spin–orbit coupling is left out, which can move the gradients at and beside Pa and U. In our tests it moved some heavy elements' by next to nothing, and Bi's in Bi₂Se₃ by over half.", "The gradients are those of the magnetic state, whose order, uneven filling of the orbitals or slight distortion can give a site a gradient or an asymmetry that the structure's symmetry forbids. Where it makes a site's atoms differ, the largest is given. An NQR line leaves out the hyperfine field of that order, which would split it.", "The remaining notes are on the crystal's structure and ground state.", "Few compounds of Pa have been made, so a missing competing phase is likelier than usual.", "A partly filled 5f shell has several states in r²SCAN, and a calculation can end in one that is up to 0.1 eV per atom above the lowest, with another gap and another ranking of the magnetic orders.", "The ground state's moments on uranium are the spins alone, without the orbital moments that spin–orbit coupling brings. The real moments on uranium, and their order, may be quite different, or they may vanish.", "r²SCAN puts the filled 5f levels of uranium too high and the empty ones too low, so the real gap may be much wider than r²SCAN's, as it was by 1.5 to 2 eV in our tests of three dioxides.", "With spin–orbit coupling a gap in r²SCAN is usually too narrow, so it needn't be nearer the real one than the gap without.", "r²SCAN can choose the wrong magnetic order, or give one to a crystal that really has none."], "values": {"sites": {"Cs1": {"Vzz_1e21_V_per_m2": 1.05, "asymmetry": 0.0, "isotope": "133Cs", "quadrupole_coupling_size_MHz": 0.087, "highest_NQR_line_MHz": 0.019}, "Cs2": {"Vzz_1e21_V_per_m2": -0.52, "asymmetry": 0.0, "isotope": "133Cs", "quadrupole_coupling_size_MHz": 0.043, "highest_NQR_line_MHz": 0.009}, "Pa": {"Vzz_1e21_V_per_m2": null}, "U": {"Vzz_1e21_V_per_m2": null}, "O1": {"Vzz_1e21_V_per_m2": 2.39, "asymmetry": 0.01, "Vzz_axis": "towards a neighbouring U", "isotope": "17O", "quadrupole_coupling_size_MHz": 1.48, "highest_NQR_line_MHz": 0.444}, "O2": {"Vzz_1e21_V_per_m2": 1.83, "asymmetry": 0.0, "Vzz_axis": "along its bonds to Pa and U", "isotope": "17O", "quadrupole_coupling_size_MHz": 1.14, "highest_NQR_line_MHz": 0.341}}}, "structure": {"cell": {"a": 6.223, "c": 7.622}, "sites": [["Cs", "1a", 0, 0, 0], ["Cs", "2d", "1/3", "2/3", 0.3327], ["Pa", "1b", 0, 0, 0.5], ["U", "2d", "1/3", "2/3", 0.8345], ["O", "3e", 0.5, 0, 0], ["O", "6i", 0.1676, 0.8324, 0.6679]], "relaxed_in": "r²SCAN", "starting_structure": "a calculated one from the Alexandria database"}, "ground_state": {"method": "r²SCAN", "program": "dft", "energy_above_hull_meV_per_atom": 2, "magnetic_order": "antiferromagnetic"}, "notes_on_the_results": {"notes": ["In 10²¹ V/m², Vzz comes out as −0.57 (asymmetry 0.00) at Pa and +0.23 (asymmetry 0.00) at U. That isn't given as a value, since the f shell may be partly filled, and this calculation can't be relied on for which of its orbitals are filled.", "By Löwdin's projections, O1's p orbital along the axis of Vzz holds 1.51 electrons, and the two across it 1.62 each on average; O2's p orbital along the axis of Vzz holds 1.52 electrons, and the two across it 1.62 each on average. These counts move charge from anions to cations, so they compare only between sites with like neighbours, and to about 0.03 electron. In our tests an imbalance of under 0.2 electron followed the gradient poorly."]}, "run_times": {"this_property": ["r²SCAN single point with electric field gradients (15 atoms, 144 k-points, spin-polarised): 67 s on 4 vCPUs (AMD EPYC).", "r²SCAN single point (15 atoms, 144 k-points, spin-polarised): 66 s on 4 vCPUs (AMD EPYC).", "Together these used 8.9 vCPU-minutes."]}}